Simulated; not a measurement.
{"film": "NiSi2", "face": "NiSi₂(111)", "precursor": "Ni(PF3)4", "co_reactants": ["SiH3Cl"], "about": "A calculated cycle of thermal atomic layer deposition (ALD), in growth on one face of the film itself, so it says nothing of nucleation on another material. Its values are calculated, and use a measurement only where they say so. The precursor and the process may never have been tried, and volatility wasn't calculated. * marks an adsorbed species, (g) a gas and (s) a solid. Formulas show which atoms are joined, and no multiple bonds.", "caveat": "In rev-vdW-DF2's tests of this slab with Cl, CO and an adatom, a finer k-mesh than the energies' moved an energy of adsorption by up to 0.02 eV (2.5%), a wider cell (where the site was the same) by 0.009 eV (1.1%), and more held layers by 0.01 eV (1.2%), where the percentages are of those energies' mean size.", "series": ["Thermal ALD on NiSi₂(111) with SiH3Cl, in which the metal's precursor changes", "Thermal ALD on NiSi₂(111) from Ni(PF3)4, in which the co-reactant changes", "Thermal ALD from Ni(PF3)4 and SiH3Cl, in which the film or its face changes"], "conditions": "Ni(PF3)4 at 10 Pa for 2 s, then SiH3Cl at 100 Pa for 10 s, each followed by 5 s in vacuum.", "method": {"slab": "The slab was cut from the crystal at rev-vdW-DF2's lattice (a = 5.437 Å), and is 10.9 Å thick, with its lowest 50% of atoms held and Si outermost. In rev-vdW-DF2 it had the lowest surface energy of 18 endings of 9 low-index faces that aren't polar, each in its smallest cell, at chemical potentials midway between those of the film's equilibria with its two neighbouring solids.", "dft": "Plane-wave PAW DFT in our DFT code. Each adsorbed fragment and each step was calculated alone on a slab about 11 to 14 Å wide. Learned potentials proposed poses and paths, and rev-vdW-DF2 gave the structures and the adsorbates' harmonic vibrations. r²SCAN+rVV10, optB88-vdW and RPBE are single points on those. optB88-vdW is close kin to rev-vdW-DF2, so their agreement shows little. RPBE has no dispersion, and can leave a molecule unbound on those structures, which acts as a false barrier to its landing, so its kinetics means little for bulky precursors.", "network": "The steps were listed by rule: the loss of each ligand, the scissions of small fragments, chosen transfers of H and of ligands, and the ways to volatile products. A step outside that list may be faster. A metal complex or silane that any of our cycles doses is taken only in the pose in which it lands, even where a step makes it on the face. Some have a form that is lower by 0.2 to about 2 eV, so such a step can be far too slow.", "rates": "Harmonic transition-state theory, on the adsorbates' own modes less a saddle's lowest, with those under 50 cm⁻¹ raised to that, and ideal gases with their full entropy. There's no tunnelling, and equivalent paths count once. Diffusion and a molecule's landing in its adsorbed state are assumed to have no barrier. An atom joins or leaves a solid, with no barrier, as a bare adatom. On a flat face a lone one usually lies well above the solid, so the last ligand may leave more easily at a real step or island. A metal atom can also do so with one of the face's O, as at a kink, and in a further run with one halogen. Either can give etching, which may or may not be real. Where DFT's layers of a compound film's own elements, or of Al or Zn, gather into islands, atoms also pass straight between those and the solids, which can speed etching as well as growth, though a step's values are a lone adatom's. Other atoms first have to leave theirs.", "simulation": "Our own mean-field rate equations, with 15 sites a nm² and nothing fitted to measurements, ran from the clean face for up to 100 cycles. Residues can go on building up for thousands, so even a growth that isn't marked as still changing may later fall, or stop. By-products never return, one with a metal, Si or B but no C or H leaves no faster than its vapour pressure in that functional allows (where it isn't also a reactant, and the calculated solids and 100 Pa of O2 can make it up; RPBE's is often many powers of ten above the others', and can give false etching), and the face keeps its structure. In a cycle, residues stay on top and block the face, and a solid that their chemical potentials favour is only noted. The precursor was also run by itself, on the steps that all its cycles on this face share, and once more with its metal's carbides, nitrides, oxides and phosphides free to grow and one atomic layer of the film within reach. Any carbon of its own can also become graphite, with no barrier, in a third such run, and in no other. In those three its own O, and its N except on a nitride, are crowded as its other fragments are. No other solid has a surface of its own, so the model can miss the growth of an oxide that ends a real window. The cycles ended sooner only where they repeated exactly, or were very slow to integrate. Any others are marked as still changing if their deposit varied by over 5% plus 0.005 atoms a nm² in the last 30, unless they swing. A swing's mean can depend on the time steps. The metal and each calculated compound of the film's two elements can grow, with no barrier to nucleation or to mixing, though a bare metal atom reaches a compound only through its pure solid, and one atomic layer of the earlier film can react in each cycle, or in the whole of a reactant's run by itself. Many windows rest on that depth. Si or B that nothing takes up stays adsorbed, so its dose limits itself by assumption. Bare foreign adatoms that are under 1e-20 a site name no solid, unless the face also holds islands of them, or bare carbon chains.", "crowding": "A fragment's binding weakens as in DFT's layers of it, or of one with the same two or more atoms other than H, and steeply beyond the densest, which a small cell can make too sharp for a large ligand. Any other, and NH3, is raised by the layer's spreading pressure times its van der Waals footprint, and if it's volatile by at most its binding. Any attraction in DFT's layers is left out, unless single atoms gather into islands. A gas with a calculated vapour pressure counts as volatile above 1e-4 Pa, a sharp switch that can itself start or stop the growth. Only this cycle's own layers lend their curves, so another cycle on this face may crowd the same fragment differently. A molecule that may lie on top of the layer takes almost no room, so one that evaporates slowly can pile up past a layer. A metal complex's saddle is raised as its reactants are, and any other by the mean of its two sides. There are no hydrogen bonds between unlike species, so NH3 and H2O are hindered too much. In 5678 of our rev-vdW-DF2 calculations of a fragment or a saddle in a layer of another, made after this rule was chosen, the mean rise was 0.52 eV, and 0.80 eV by this rule, whose mean error was 0.50 eV (77% of the rises' mean size). 40% of those layers were of O, CO, Cl or F, and 75% on pure metals. A full layer can jam, since a step's products need their whole size in it, which can give a false lack of growth. Growth can be very sensitive to those sizes: making one residue 7% smaller cut one cycle's a hundredfold, and giving fragments that differ only in H their own sizes, in place of one, moved some onsets by over 200 K, in several functionals alike. The model also assumes that H crowds only H, that bare metal atoms crowd only each other, that a co-reactant's own O, N, halogen, Si, B, Al or Zn species crowd only each other (but for O beside a halide or oxide precursor), and that all the rest crowd each other. In DFT's layers those groups do crowd each other. The assumption stands in for a real layer's defects and for reactions on top of it, so the groups' amounts can add up to more than a real face holds. One further run has a single group."}, "checks_against_measurements": ["This model missed our pass mark against published processes (70% of each outcome right, and temperatures within 50 K, better than guessing their median and 75% in order). So did an earlier version, whose cases guided its changes. It ran at its own doses, on flat faces, and is fitted to no case, but wasn't built blind to any. Growth counted, self-limited or not, at any temperature that the paper tried, unless one foreign solid stayed favoured. The figures are rev-vdW-DF2's. Its new cases are too few for a pass. Of 6 processes that grew the metal, it grew it in 3, but all of those are just old cases with one more dose. In 6 that grew an oxide or a nitride, it grew no metal, but nothing else either. For 7 precursors, its temperatures of decomposition were a mean 219 K from the published ones (42% of the absolute temperature; +162 K with its sign), or 120 K (23%; +40 K) if their carbon can become graphite, against 85 K for guessing their median. Many of the published ones are only upper bounds, and one is disputed. On the old cases, which are no test of the changes, it grew the metal in 19 of the 24 that did (RPBE in 4, and rev-vdW-DF2 in 2 if every adsorbate crowds every other), and wrongly in 3 of the 11 that didn't. It was off by 78 K (16%; +58 K) in 18 lowest reported temperatures of growth, against 47 K for guessing, and by 267 K (50%; +255 K) in 8 of decomposition, or 126 K (24%; +37 K) with graphite, against 86 K. Temperatures outside 50 to 650 °C count as those ends, and without graphite 9 of the 15 precursors didn't decompose below 650 °C. Most of the processes that grew the metal burn the ligands of Ru, Rh or Ir, and none confirms the model's growth from a chloride, or of a silicide or an aluminide.", "Against the tabulated enthalpies of 26 whole reactions of 12 precursors (halides, carbonyls and RuO₄), for each molecule of precursor, the mean absolute error was 1.57 eV (47% of the mean size) in rev-vdW-DF2, 1.59 (47%) in r²SCAN+rVV10, 1.94 (57%) in optB88-vdW and 1.76 (52%) in RPBE. Every one was too far uphill in every method, so the methods' spread doesn't show this error. VASP repeated three of them in all but RPBE, and was a further 0.05 to 0.36 eV uphill (2% to 13% of the error). In rev-vdW-DF2, 93 differences between them of over 0.3 eV (5.1 on average) were 15% off, and 95% had the right sign. So rev-vdW-DF2 missed our pass mark (0.5 eV and 15%). For 3 that burn two precursors' ligands, the mean absolute error was 5.53 eV (8.9% of the mean size) in rev-vdW-DF2, 4.46 (7.1%) in r²SCAN+rVV10, 5.67 (9.1%) in optB88-vdW and 4.88 (7.8%) in RPBE. So rev-vdW-DF2 missed our pass mark (the same).", "Against 15 barriers of small molecules on Ru, Rh, Ir and NiAl, derived from measurements (three are those of functionals that match molecular beams, one of them RPBE), the mean absolute error was 0.41 eV (46% of the mean size) in rev-vdW-DF2, 0.50 (55%) in r²SCAN+rVV10, 0.35 (39%) in optB88-vdW and 0.16 (18%) in RPBE. On average rev-vdW-DF2 put the 7 from the gas 0.56 eV (77%) too low, the 5 splittings on the surface 0.29 eV (31%) too low and the 3 recombinations 0.28 eV (22%) too high. In rev-vdW-DF2, 29 differences between them of over 0.2 eV (0.87 on average) were 58% off, and 86% had the right sign. So rev-vdW-DF2 missed our pass mark (0.2 eV and 25%, with differences under 50% off and 85% right in sign). RPBE met it. Trends between faces are barely tested. No measured case had a halogen, a precursor or a large ligand, or was on Mo or a silicide.", "Against 9 binding energies of H, O and small molecules on Ru, Rh and Ir, derived from measurements, the mean absolute error was 0.33 eV (29% of the mean size) in rev-vdW-DF2, 0.49 (43%) in r²SCAN+rVV10, 0.33 (29%) in optB88-vdW and 0.29 (25%) in RPBE. In rev-vdW-DF2, all of them were too strong. RPBE's error is mostly that of NH₃ and two alkanes, which it binds too weakly or not at all. In rev-vdW-DF2, 7 differences between them of over 0.2 eV (0.61 on average) were 25% off, and 100% had the right sign. So rev-vdW-DF2 missed our pass mark (0.2 eV and 25%, with differences under 50% off and 85% right in sign). Trends between faces are barely tested. No measured case had a halogen, a precursor or a large ligand, or was on Mo or a compound."], "this_network": {"fragments": 55, "steps": {"with a saddle": 63, "with no saddle on their lowest proposed path": 1, "with an estimated top": 2, "dropped, since a fragment of theirs falls apart by itself": 3}, "layers": 11}, "how_steps_are_given": "Each functional's list is the reaction energy and the barrier (electronic, in eV), and log10 of the rate constant per second at 200, 300 and 400 °C. All are for the bare face, and count from reactants that lie apart, so crowding changes them. A rate is the constant times each reactant's coverage, and a landing's is for one site at its dose's pressure. The bonds and the prefactor are rev-vdW-DF2's, and the prefactor goes with the electronic barrier at 300 °C. The lists of fastest steps rank only scissions, chosen transfers and desorption, and not additions or most other reverse steps, which may be faster.", "cycle": {"simulation": "rev-vdW-DF2's at 400 °C", "outcome": "no growth of NiSi2", "route": "A closed route for one unit of film, which doesn't run at any useful rate. It's pieced together from the commonest steps in any of that simulation's cycles, with a preference for taking up a co-reactant and for ordinary by-products.", "net": {"reaction": "Ni(PF3)4(g) + 2 SiH3Cl(g) → NiSi2(s) + 4 PF3(g) + 2 H2(g) + 2 HCl(g)", "electronic energy, and free energy at 200, 300 and 400 °C with each gas at 1 bar, in eV": {"rev-vdW-DF2": [1.98, -1.64, -2.32, -3.0], "r²SCAN+rVV10": [2.79, -0.83, -1.51, -2.19], "optB88-vdW": [2.35, -1.27, -1.96, -2.63], "RPBE": [1.86, -1.76, -2.44, -3.12]}, "agreement": "The functionals agree on the sign at 300 °C, where they differ by up to 0.93 eV, or 45% of its mean size.", "by_other_methods": {"about": "Enthalpy at 298 K, partly from measurement. The gases and the solid's free atoms are in each method, in Gaussians, with rev-vdW-DF2's vibrations. The atoms condense by their elements' measured enthalpies of sublimation (CRC Handbook, 2000), and a compound forms from its elements in rev-vdW-DF2. It has no spin–orbit coupling, whose lowering of a heavy atom would put deposition further downhill. No rate or simulation uses it. Against the tabulated enthalpies of 12 reductions of gaseous halides and oxides by H₂, the mean absolute error was 0.46 eV (20% of the mean size) in ωB97M-V, 0.55 (23%) in ωB97M(2) and 0.35 (15%) in CCSD(T). So ωB97M-V missed our pass mark (0.5 eV and 15%). On the 26 reactions by which the slabs' methods were checked, the mean absolute error was 0.72 eV (21% of the mean size) in ωB97M-V, 0.85 (25%) in ωB97M(2) and 0.32 (9.4%) in CCSD(T). On the 3 that burn ligands, the mean absolute error was 1.68 eV (2.7% of the mean size) in ωB97M-V, 1.68 (2.7%) in ωB97M(2) and 0.32 (2.1%) in CCSD(T) (on the 1 that gave a value). No scored case had Rh or Ir. The double hybrid ωB97M(2) can break down on Ni and Co complexes: it gives 4.0 eV for Ni(CO)4 → Ni + 4 CO, over twice CCSD(T)'s 1.9. No scored case had Co.", "enthalpy_at_25_°C_eV": {"CCSD(T)": 1.74, "ωB97M-V": 1.19, "ωB97M(2)": 3.8}}}, "doses": [{"dose": "Ni(PF3)4", "sum": "Ni(PF3)4(g) + 2 Si* → NiSi2(s) + 4 PF3(g)", "steps": [{"step": "Ni(PF3)4(g) → Ni(PF3)4*", "rev-vdW-DF2": [-0.49, 0.0, 3.6, 3.5, 3.0], "r²SCAN+rVV10": [-0.58, 0.0, 3.6, 3.6, 3.5], "optB88-vdW": [-0.68, 0.0, 3.6, 3.6, 3.5], "RPBE": [0.24, 0.24, -3.7, -3.0, -2.4]}, {"step": "Ni(PF3)4* → Ni(PF3)3* + PF3*", "note": "Its top isn't a converged saddle, but is held where a learned potential's was.", "rev-vdW-DF2": [-0.12, 1.3, -0.7, 1.7, 3.4], "r²SCAN+rVV10": [0.0, 1.5, -2.8, 0.0, 1.9], "optB88-vdW": [-0.1, 1.22, 0.2, 2.5, 4.0], "RPBE": [0.61, 1.7, -4.9, -1.8, 0.4], "log10_prefactor": 13.2}, {"step": "Ni(PF3)3* → Ni(PF3)2* + PF3*", "rev-vdW-DF2": [-0.01, 0.12, 11.3, 11.5, 11.7], "r²SCAN+rVV10": [0.16, 0.16, 11.2, 11.4, 11.6], "optB88-vdW": [-0.01, 0.11, 11.4, 11.6, 11.8], "RPBE": [-0.19, 0.19, 10.6, 10.9, 11.1], "bonds_at_the_saddle": "Ni–P 2.72 Å", "log10_prefactor": 12.6}, {"step": "Ni(PF3)2* → Ni(PF3)* + PF3*", "rev-vdW-DF2": [-0.03, 0.96, 2.5, 4.3, 5.5], "r²SCAN+rVV10": [0.11, 0.94, 2.7, 4.4, 5.6], "optB88-vdW": [0.02, 1.04, 1.6, 3.6, 4.9], "RPBE": [-0.13, 1.06, 1.5, 3.4, 4.8], "bonds_at_the_saddle": "Ni–P 2.41 Å", "log10_prefactor": 12.7}, {"step": "Ni(PF3)* → Ni* + PF3*", "rev-vdW-DF2": [1.06, 1.18, 1.4, 3.5, 5.1], "r²SCAN+rVV10": [1.3, 1.42, -1.2, 1.4, 3.3], "optB88-vdW": [1.0, 1.12, 2.0, 4.1, 5.5], "RPBE": [1.09, 1.09, 2.6, 4.7, 6.1], "bonds_at_the_saddle": "Ni–P 3.63 Å", "log10_prefactor": 13.9}, {"step": "PF3* → PF3(g)", "times": "4", "rev-vdW-DF2": [0.3, 0.3, 12.9, 13.1, 13.1], "r²SCAN+rVV10": [0.34, 0.34, 12.5, 12.9, 13.1], "optB88-vdW": [0.36, 0.36, 12.3, 12.7, 13.0], "RPBE": [-0.14, 0.0, 13.0, 13.1, 13.1], "log10_prefactor": 15.8}, {"step": "Ni* → Ni(s)", "reaction_energy_eV": {"rev-vdW-DF2": 0.28, "r²SCAN+rVV10": 0.28, "optB88-vdW": 0.23, "RPBE": 0.4}}, {"step": "1/2 Ni(s) + Si* → 1/2 NiSi2(s)", "times": "2", "reaction_energy_eV": {"rev-vdW-DF2": -0.59, "r²SCAN+rVV10": -0.73, "optB88-vdW": -0.47, "RPBE": -0.49}}]}, {"dose": "SiH3Cl", "sum": "2 SiH3Cl(g) → 2 H2(g) + 2 HCl(g) + 2 Si*", "steps": [{"step": "SiH3Cl(g) → SiH3Cl*", "times": "2", "rev-vdW-DF2": [-0.29, 0.0, 5.0, 5.0, 4.9], "r²SCAN+rVV10": [-0.3, 0.0, 5.0, 5.0, 4.9], "optB88-vdW": [-0.36, 0.0, 5.0, 5.0, 4.9], "RPBE": [0.15, 0.15, 0.9, 1.5, 1.9]}, {"step": "SiH3Cl* → SiH2Cl* + H*", "times": "2", "rev-vdW-DF2": [-0.75, 0.52, 6.8, 7.6, 8.2], "r²SCAN+rVV10": [-0.97, 0.56, 6.4, 7.3, 7.9], "optB88-vdW": [-0.73, 0.57, 6.3, 7.2, 7.9], "RPBE": [-0.64, 0.62, 5.8, 6.8, 7.5], "bonds_at_the_saddle": "Si–H 1.66 Å", "log10_prefactor": 12.2}, {"step": "SiH2Cl* → SiHCl* + H*", "times": "2", "rev-vdW-DF2": [0.07, 0.72, 5.0, 6.2, 7.1], "r²SCAN+rVV10": [0.06, 0.78, 4.3, 5.7, 6.6], "optB88-vdW": [0.09, 0.8, 4.1, 5.5, 6.5], "RPBE": [0.06, 0.77, 4.5, 5.8, 6.8], "bonds_at_the_saddle": "Si–H 1.74 Å", "log10_prefactor": 12.6}, {"step": "SiHCl* → SiH* + Cl*", "times": "2", "rev-vdW-DF2": [-0.26, 0.27, 9.8, 10.3, 10.6], "r²SCAN+rVV10": [-0.34, 0.29, 9.5, 10.1, 10.4], "optB88-vdW": [-0.24, 0.31, 9.4, 9.9, 10.3], "RPBE": [-0.2, 0.38, 8.6, 9.3, 9.8], "bonds_at_the_saddle": "Si–Cl 2.50 Å", "log10_prefactor": 12.6}, {"step": "SiH* → Si* + H*", "times": "2", "note": "Its lowest proposed path only rose, with no saddle, so the barrier is a lower bound for that path.", "rev-vdW-DF2": [-0.28, 0.14, 11.8, 12.0, 12.2], "r²SCAN+rVV10": [-0.3, 0.19, 11.3, 11.6, 11.8], "optB88-vdW": [-0.32, 0.14, 11.8, 12.0, 12.2], "RPBE": [-0.33, 0.14, 11.8, 12.0, 12.1], "log10_prefactor": 13.2}, {"step": "Cl* + H* → HCl*", "times": "2", "rev-vdW-DF2": [1.38, 1.63, -3.2, -0.4, 1.7], "r²SCAN+rVV10": [1.62, 1.89, -6.0, -2.6, -0.3], "optB88-vdW": [1.44, 1.69, -3.9, -0.9, 1.2], "RPBE": [1.24, 1.66, -3.6, -0.6, 1.4], "bonds_at_the_saddle": "Cl–H 1.53 Å", "log10_prefactor": 14.0}, {"step": "HCl* → HCl(g)", "times": "2", "rev-vdW-DF2": [0.2, 0.2, 12.0, 12.2, 12.3], "r²SCAN+rVV10": [0.2, 0.2, 12.0, 12.2, 12.3], "optB88-vdW": [0.23, 0.23, 11.7, 11.9, 12.1], "RPBE": [-0.01, 0.0, 13.0, 13.1, 13.1], "log10_prefactor": 13.9}, {"step": "2 H* → H2*", "times": "2", "rev-vdW-DF2": [0.52, 1.32, 0.0, 2.3, 3.9], "r²SCAN+rVV10": [0.79, 1.58, -2.8, 0.0, 1.9], "optB88-vdW": [0.54, 1.36, -0.5, 1.9, 3.5], "RPBE": [0.45, 1.36, -0.5, 1.9, 3.5], "bonds_at_the_saddle": "H–H 1.08 Å", "log10_prefactor": 13.9}, {"step": "H2* → H2(g)", "times": "2", "rev-vdW-DF2": [0.05, 0.05, 11.3, 11.2, 11.1], "r²SCAN+rVV10": [0.04, 0.04, 11.4, 11.3, 11.2], "optB88-vdW": [0.06, 0.06, 11.1, 11.1, 11.0], "RPBE": [-0.02, 0.0, 12.0, 11.8, 11.6], "log10_prefactor": 11.6}]}]}, "competing_reactions": {"fastest_steps_of_each_reactant_and_ligand": {"Ni(PF3)4*": [{"step": "Ni(PF3)4* → Ni(PF3)4(g)", "rev-vdW-DF2": [0.49, 0.49, 12.5, 13.1, 13.1], "r²SCAN+rVV10": [0.58, 0.58, 11.6, 12.4, 13.0], "optB88-vdW": [0.68, 0.68, 10.4, 11.5, 12.2], "RPBE": [-0.24, 0.0, 13.0, 13.1, 13.1], "log10_prefactor": 17.4}, {"step": "Ni(PF3)4* → Ni(PF3)3* + PF3*", "values": "as above"}], "SiH3Cl*": [{"step": "SiH3Cl* → SiH3Cl(g)", "rev-vdW-DF2": [0.29, 0.29, 12.4, 12.7, 12.9], "r²SCAN+rVV10": [0.3, 0.3, 12.3, 12.7, 12.9], "optB88-vdW": [0.36, 0.36, 11.6, 12.1, 12.4], "RPBE": [-0.15, 0.0, 13.0, 13.1, 13.1], "log10_prefactor": 15.3}, {"step": "SiH3Cl* → SiH2Cl* + H*", "values": "as above"}, {"step": "SiH3Cl* → SiH3* + Cl*", "rev-vdW-DF2": [-0.89, 0.55, 5.9, 6.9, 7.5], "r²SCAN+rVV10": [-1.07, 0.61, 5.3, 6.3, 7.1], "optB88-vdW": [-0.88, 0.62, 5.2, 6.3, 7.0], "RPBE": [-0.76, 0.76, 3.6, 5.0, 5.9], "bonds_at_the_saddle": "Si–Cl 2.26 Å", "log10_prefactor": 11.7}], "PF3*": [{"step": "PF3* → PF3(g)", "values": "as above"}, {"step": "PF3* → PF2* + F*", "rev-vdW-DF2": [-0.93, 0.73, 4.8, 6.1, 7.1], "r²SCAN+rVV10": [-1.08, 0.81, 3.9, 5.4, 6.5], "optB88-vdW": [-0.98, 0.77, 4.4, 5.8, 6.8], "RPBE": [-0.94, 0.86, 3.4, 4.9, 6.1], "bonds_at_the_saddle": "P–F 1.94 Å", "log10_prefactor": 12.5}]}, "the_precursor_alone": {"about": "One dose and purge of the precursor on the clean face at 400 °C, in rev-vdW-DF2's simulation.", "gases_given_off_less_taken_up_per_nm2": {}, "left_on_each_nm2": {"Si*": 1.6}}, "by_thermodynamics": {"about": "Each reactant's most favourable overall reaction by itself or with the film, whatever its rate, among the calculated solids and this network's gases, by rev-vdW-DF2's free energy at 300 °C.", "Ni(PF3)4": {"reaction": "8 NiSi2(s) + Ni(PF3)4(g) → 9 NiSi(s) + 4 SiP(s) + 3 SiF4(g)", "electronic energy, and free energy at 200, 300 and 400 °C with each gas at 1 bar, in eV": {"rev-vdW-DF2": [-10.32, -11.58, -11.81, -12.04], "r²SCAN+rVV10": [-9.83, -11.09, -11.32, -11.55], "optB88-vdW": [-11.24, -12.51, -12.74, -12.97], "RPBE": [-9.81, -11.08, -11.31, -11.54]}, "agreement": "The functionals agree on the sign at 300 °C, where they differ by up to 1.43 eV, or 12% of its mean size."}, "SiH3Cl": {"reaction": "SiH3Cl(g) → 3/4 Si(s) + 1/4 SiCl4(g) + 3/2 H2(g)", "electronic energy, and free energy at 200, 300 and 400 °C with each gas at 1 bar, in eV": {"rev-vdW-DF2": [-0.21, -0.53, -0.59, -0.65], "r²SCAN+rVV10": [-0.18, -0.5, -0.56, -0.62], "optB88-vdW": [-0.17, -0.5, -0.56, -0.62], "RPBE": [-0.01, -0.33, -0.39, -0.45]}, "agreement": "The functionals agree on the sign at 300 °C, where they differ by up to 0.20 eV, or 38% of its mean size."}}, "decomposition_in_the_gas": {"method": "Single points in Gaussian bases in our DFT code, on PBE0-D3(BJ) structures, for the single steps that a search with the learned potential OrbMol-v2 found likeliest. Saddles have transition-state theory's rates, and bonds that break without one a ceiling, from rejoining at every collision. The rates are for 10 Pa of the vapour in 100 Pa of N2, and are forward ones alone, so less is lost where the products rejoin. Surfaces, chains and routes of several steps aren't counted, and can be far faster. Against 5 measured rates of silanes' and aluminium alkyls' eliminations at high pressure, the rates were off by a mean factor of 18.1 in ωB97M-V, 19.8 in PBE0-D3(BJ) and 86.0 in r²SCAN-D4. As free-energy barriers, in ωB97M-V, 8 differences between them of over 0.2 eV (0.68 on average) were 29% off, and 100% had the right sign. So ωB97M-V missed our pass mark (tenfold, with differences under 50% off and 85% right in sign). No transition metal's rate was checked, nor the slowing at low pressure. These rates aren't in the simulation.", "Ni(PF3)4": {"fastest_at_400_°C": "Ni(PF3)4 → Ni(PF3)3 + PF3", "log10 of a ceiling on the calculated channels' forward rate per second at 200, 300 and 400 °C": {"ωB97M-V": [4.4, 6.3, 6.7], "PBE0-D3(BJ)": [3.4, 6.0, 6.6], "r²SCAN-D4": [0.8, 4.1, 6.1], "ωB97M(2)": [-0.8, 2.8, 5.3], "CCSD(T)": [2.4, 5.4, 6.5]}}, "SiH3Cl": {"fastest_at_400_°C": "SiH3Cl → SiHCl + H2", "log10 of the calculated channels' forward rate per second at 200, 300 and 400 °C": {"ωB97M-V": [-16.1, -11.2, -7.7], "PBE0-D3(BJ)": [-14.9, -10.2, -6.9], "r²SCAN-D4": [-14.4, -9.8, -6.6], "ωB97M(2)": [-17.2, -12.1, -8.5], "CCSD(T)": [-16.5, -11.5, -8.0]}}}}, "simulated_growth": {"about": "Simulated every 25 °C. Growth is the metal's atoms a nm² in the last cycle, and counts from 0.15. It's unlimited, as in chemical vapour deposition, if it's over 30 or if a dose of the precursor by itself still deposits over a quarter as much after 200 to 1,900 s of it, on the shared steps, which lack any traps or routes that this cycle's add. That deposit may then still be changing, by tenfold or more. What one reactant deposits otherwise is named at about that share, and etching is a net loss of the metal. Such rates assume an endless supply of gas. Self-limited growth needn't be saturated, since the cycle may clear the residues that stop a reactant by itself. A window is where growth is self-limited, the metal's share of the deposit is within 9 at.% of the film's, the precursor doesn't go on depositing with its residues, and no foreign solid is named. One is named only if it's favoured at the end of every dose (in unlimited growth, of the precursor's), among the elements and the incomplete set of compounds, nearly all binary, that were calculated. The face also has to hold over one atom a nm² of each of its foreign elements, even if only in whole ligands, so a solid may be favoured within a window too. Of several, the one that gains most for each of its atoms is named, though another may be more stable. All four functionals put every checked deposition from a halide, a carbonyl or RuO4 too far uphill, by about half of its enthalpy's mean size, so a lack of growth, or etching, may be false even where they agree.", "rev-vdW-DF2": {"outcomes": {"50 to 650 °C": "no growth of NiSi2"}, "°C": [100, 150, 200, 250, 300, 350, 400], "Ni in a cycle": [0, 0, 0, 0, 0, 0, 0], "Si in a cycle": [0, 0, 0, 0, 0, 0, 0], "Ni from the precursor alone": [0, 0, 0, 0, 0, 0, 0], "at_400_°C_where_the_cycles_give_no_growth": {"left_on_each_nm2": {"Si*": 16}, "most_limiting_step": "Ni(PF3)4* → Ni(PF3)3* + PF3*, in the dose and purge of Ni(PF3)4. Its barrier on the bare face is 1.30 eV. Made ten times faster both ways, it raises the growth a few cycles later from 5.6e-06 to 5.6e-05, the most of 14 tried that pile up no residue. Over the last 20 of 200 more cycles the mean growth is 5.6e-05 with that haste, and 5.6e-06 without."}}, "r²SCAN+rVV10": {"outcomes": {"50 to 650 °C": "no growth of NiSi2"}, "°C": [100, 150, 200, 250, 300, 350, 400], "Ni in a cycle": [0, 0, 0, 0, 0, 0, 0], "Si in a cycle": [0, 0, 0, 0, 0, 0, 0], "Ni from the precursor alone": [0, 0, 0, 0, 0, 0, 0], "at_400_°C_where_the_cycles_give_no_growth": {"left_on_each_nm2": {"Si*": 16}, "most_limiting_step": "Ni(PF3)4* → Ni(PF3)3* + PF3*, in the dose and purge of Ni(PF3)4. Its barrier on the bare face is 1.50 eV. Made ten times faster both ways, it raises the growth a few cycles later from 8.2e-07 to 8.2e-06, the most of 14 tried that pile up no residue. Over the last 20 of 200 more cycles the mean growth is 8.2e-06 with that haste, and 8.2e-07 without."}}, "optB88-vdW": {"outcomes": {"50 to 650 °C": "no growth of NiSi2"}, "°C": [100, 150, 200, 250, 300, 350, 400], "Ni in a cycle": [0, 0, 0, 0, 0, 0, 0], "Si in a cycle": [0, 0, 0, 0, 0, 0, 0], "Ni from the precursor alone": [0, 0, 0, 0, 0, 0, 0], "at_400_°C_where_the_cycles_give_no_growth": {"left_on_each_nm2": {"Si*": 16}, "most_limiting_step": "Ni(PF3)4* → Ni(PF3)3* + PF3*, in the dose and purge of Ni(PF3)4. Its barrier on the bare face is 1.22 eV. Made ten times faster both ways, it raises the growth a few cycles later from 0.00069 to 0.0069, the most of 13 tried that pile up no residue. Over the last 20 of 200 more cycles the mean growth is 0.0069 with that haste, and 0.00069 without."}}, "RPBE": {"outcomes": {"50 to 650 °C": "no growth of NiSi2"}, "°C": [100, 150, 200, 250, 300, 350, 400], "Ni in a cycle": [0, 0, 0, 0, 0, 0, 0], "Si in a cycle": [0, 0, 0, 0, 0, 0, 0.0053], "Ni from the precursor alone": [0, 0, 0, 0, 0, 0, 0], "still_changing_in_the_last_cycle": "475 and 625 °C", "at_400_°C_where_the_cycles_give_no_growth": {"left_on_each_nm2": {"Si*": 1.6}, "most_limiting_step": "None was confirmed. Making SiH3Cl* → SiH2Cl* + H* ten times faster both ways raises the growth a few cycles later from 4.4e-06 to 6.3e-05, the most of 11 tried that pile up no residue, but that gain fades. Over the last 20 of 200 more cycles the mean growth is 4.5e-08 with that haste, and 5.2e-06 without. No other step was followed so long."}}, "rev-vdW-DF2, if every adsorbate crowds every other": {"50 to 650 °C": "no growth of NiSi2"}, "rev-vdW-DF2, if a metal atom can join or leave the film with one halogen, as at a kink": {"50 to 650 °C": "no growth of NiSi2"}}, "one_simulated_cycle": {"about": "Cycle 100 of rev-vdW-DF2's simulation at 400 °C, on each nm². Only the largest amounts are given.", "doses": [{"dose": "Ni(PF3)4", "gases_given_off_less_taken_up": {}, "left_after_its_purge": {"Si*": 16}, "change_in_solids": {}}, {"dose": "SiH3Cl", "gases_given_off_less_taken_up": {}, "left_after_its_purge": {"Si*": 16}, "change_in_solids": {}}]}, "simulated_window_up_to_400_°C": {"rev-vdW-DF2": "none", "r²SCAN+rVV10": "none", "optB88-vdW": "none", "RPBE": "none", "agreement": "No functional has one.", "rev-vdW-DF2, if every adsorbate crowds every other": "none", "rev-vdW-DF2, if a metal atom can join or leave the film with one halogen, as at a kink": "none"}}